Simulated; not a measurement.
{"formula": "K2Pd3US6", "space_group": "Fmmm", "property": "relaxed structure and formation energy", "method": {"name": "r²SCAN", "program": "dft", "known_error": "On compounds of Pa to Cm in our tests, with or without rVV10, it missed over 50 measured formation enthalpies by 0.07 to 0.08 eV per atom and 147 volumes by 2.2% on average."}, "notes": ["A learned potential took the relaxation's first steps, and DFT finished it. No distortion of lower symmetry was looked for, except any that an order of spins or orbitals brings, so the crystal may be unstable against one.", "The values with spin–orbit coupling rest on a further run, with no atom moved and the spins started along c. All the others leave it out. With Pa to Cm we haven't tested the coupling's effect on the formation energy, which can differ much between functionals.", "The hull is built from a list of measured and predicted phases of these elements, in the same method. Most of those were relaxed by a learned potential and then loosely by DFT, which in a few left the potential's cell as it was.", "In our tests the cohesive energies of 22 transition metals missed by 0.4 eV per atom on average, and a compound carries its elements' errors in proportion.", "In our tests the cohesive energies of Th to Cm missed by up to 1 eV per atom.", "A label such as K1 counts that element's sites, in the structure's order.", "Our list of phases has no other structure of this formula, so none was compared.", "A partly filled 5f shell has several states in r²SCAN, and a calculation can end in one that is up to 0.1 eV per atom above the lowest, with another gap and another ranking of the magnetic orders.", "The moments on uranium are the spins alone, without the orbital moment, which opposes the spin and is usually as large or larger. The real moments on uranium, and their order, may be quite different, or they may vanish.", "Uranium has no stable isotope, so this crystal is radioactive.", "r²SCAN can choose the wrong magnetic order, or give one to a crystal that really has none."], "caution": "Some of these results are doubtful; see the notes after them.", "values": {"formation_energy_eV_per_atom": -1.127, "energy_above_hull_meV_per_atom": 0, "cohesive_energy_eV_per_atom": 4.23, "band_gap_eV": 0.07, "gap_is_direct": false, "least_direct_gap_eV": 0.27, "density_g_per_cm3": 4.72, "volume_Å3_per_atom": 24.27, "magnetic_order": "ferromagnetic", "kind_of_order_is_decided_in_this_method": false, "net_moment_μB_per_formula_unit": 2.0, "formation_energy_with_spin_orbit_eV_per_atom": -1.128, "band_gap_with_spin_orbit_eV": 0.0, "dimensions_of_bonding": 3, "is_polar": false, "nearest_neighbours_Å": {"Pd–S": 2.35, "U–S": 2.72, "K–S": 3.21}, "neighbours": {"K1": "8 S (4 at 3.21 and 4 at 3.23 Å)", "K2": "10 S (4 at 3.59, 2 at 3.60 and 4 at 3.70 Å)", "Pd1 and Pd2": "4 S at 2.35 to 2.37 Å, 2 Pd at 3.10 to 3.15 Å and 2 U at 3.31 to 3.32 Å [PdS₄ square, angles 86 to 93°]", "U": "6 S (4 at 2.72 and 2 at 2.75 Å) and 6 Pd (2 at 3.31 and 4 at 3.32 Å) [US₆ trigonal prism]", "S1 and S2": "2 Pd at 2.35 to 2.37 Å (82 to 84° apart), 1 U at 2.72 to 2.75 Å and 3 K at 3.21 to 3.70 Å"}, "shortest_distances_of_other_pairs_Å": {"K–Pd": 3.96}, "lowest_mixture_of_other_formulas": [{"formula": "PdS", "space_group": "P4_2/m", "share_of_atoms": 0.5, "formation_energy_eV_per_atom": -0.467, "structure_is_from": "the Materials Project"}, {"formula": "K2US3", "space_group": "C2/m", "share_of_atoms": 0.5, "formation_energy_eV_per_atom": -1.766, "structure_is_by_analogy": true}], "energy_above_that_mixture_meV_per_atom": -11}, "measured": ["Measured at 89 K: a = 9.726 Å, b = 13.872 Å and c = 16.754 Å (Oh et al., Inorganic Chemistry, 2012; COD 4328815). The relaxed volume is 3.1% larger. In the measured cell, the relaxed fractional coordinates put every atom within 0.04 Å of its measured place.", "Measured: volume 23.55 Å³/atom (89 K, diffraction)."], "structure": {"cell": {"a": 9.78, "b": 14.157, "c": 16.828}, "sites": [["K", "8f", 0.25, 0.25, 0.25], ["K", "8h", 0, 0.206, 0], ["Pd", "8g", 0.3242, 0, 0], ["Pd", "16n", 0.1611, 0, 0.1578], ["U", "8i", 0, 0, 0.3318], ["S", "16m", 0, 0.114, 0.1996], ["S", "32p", 0.1919, 0.1143, 0.3989]], "relaxed_in": "r²SCAN", "before_relaxation": {"source": "a measured one from the Crystallography Open Database", "space_group": "Fmmm", "cell": {"a": 9.726, "b": 13.872, "c": 16.754}, "sites": [["K", "8f", 0.25, 0.25, 0.25], ["K", "8h", 0, 0.2057, 0], ["Pd", "8g", 0.3239, 0, 0], ["Pd", "16n", 0.1605, 0, 0.1567], ["U", "8i", 0, 0, 0.3314], ["S", "16m", 0, 0.1161, 0.199], ["S", "32p", 0.1918, 0.1164, 0.399]]}}, "notes_on_the_results": {"notes": ["The formation energy is relative to bcc K, fcc Pd (ferromagnetic in r²SCAN, unlike the real metal; the moments lower it by about 10 meV per atom), α-U and orthorhombic S₈.", "The relaxed crystal is itself among the listed phases, one from the Materials Project, and the Materials Project or the COD lists a sample in its space group.", "The magnetic order is undecided, since the lowest states are too close to rank with confidence.", "The band gap is indirect, from Γ to a point near k = (0.35, 0, 1). Both edges of the gap belong to the majority spin. The least direct gap within one spin lies at a point near k = (0.49, 0, 0). r²SCAN puts the filled 5f levels of uranium too high and the empty ones too low, so the real gap may be much wider than r²SCAN's. Here k is in the reciprocal axes of the conventional cell.", "With spin–orbit coupling any gap is at most 0.05 eV.", "A run with spin–orbit coupling can settle in several states, so it was started both afresh and from the saved density of a run without the coupling. The start from the density gives the values with the coupling, since it ended 273 meV per uranium atom below the fresh start, which had no gap, or one under 0.05 eV. These starts can't rule out a still lower state. Each run that read the density was on the DFT code, and its time includes a repeat of the run that saved it."]}, "run_times": {"relaxation_and_ground_state": ["r²SCAN single point (24 atoms, 3×3×3 k-mesh, spin-polarised): 74 s on 4 vCPUs (AMD EPYC).", "r²SCAN single point, 13 runs (light settings): from 20 s (24 atoms, 72 k-points) to 4.9 min (48 atoms, 64 k-points, spin-polarised) on 16 vCPUs (AMD EPYC), summing to 25 min.", "r²SCAN relaxation, 6 runs (spin-polarised): from 3.2 min (24 atoms, 189 k-points, 2 steps) to 15 min (48 atoms, 96 k-points, 2 steps) on 16 vCPUs (AMD EPYC), summing to 48 min.", "r²SCAN single point with band energies, 4 runs (24 atoms, spin-polarised): from 76 s (45 k-points, bands at 18 k-points) to 2.6 min (192 k-points, bands at 73 k-points) on 16 vCPUs (AMD EPYC), summing to 7.8 min.", "r²SCAN+SOC single point with band energies, 2 runs (24 atoms, 45 k-points, bands at 18 k-points): 7.8 to 10 min each on 16 vCPUs.", "Together these used 26 vCPU-hours."]}}